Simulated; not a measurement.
{"title": "A matched pair for the selective deposition of TaN: Ta(NMe₂)₅, with aniline as the inhibitor, on Cu(111) and on SiO₂", "precursor": "Ta(NMe₂)₅ [pentakis(dimethylamido)tantalum]", "inhibitor": "aniline", "co-reactant": "NH₃ [ammonia]", "series": ["Selective deposition: each precursor, after aniline, on two surfaces. The first is bare Cu(111), and the second is amorphous SiO₂ with 4.1 OH per nm²", "Selective deposition: Ta(NMe₂)₅ [pentakis(dimethylamido)tantalum], after each inhibitor, on two surfaces. The first is bare Cu(111), and the second is amorphous SiO₂ with 4.1 OH per nm²"], "method": "Plane-wave PAW DFT, on periodic slabs. Learned potentials quenched any glass and proposed the poses and paths, and r²SCAN+rVV10 refined the lowest, so it gives the structures, bond lengths and charges. The other functionals' energies are single points on those structures, with hybrids only where the slab has a gap. A lower pose or path may exist, and only a few sorts of first reaction were searched. On a layer those were up to three sorts at what is left of the surface, and one attack on the inhibitor.", "known_errors": "Such calculations failed our test of whether they predict a measured selectivity. A kinetic rule, which we fixed beforehand, turned their energies into a call of growth on one surface, on the other, or with no selectivity. It was right for 22 of 50 published cases (44%), where always saying “no selectivity” is right for 25. Of the 25 selective cases it got 6 and had 3 backwards, and it called 9 of the other 25 selective. Where all the functionals agreed it was right for 19 of 38. On 24 further cases it got 11, as does that same guess. This tests the slabs, the energies and that rule together, and says nothing of any one energy's accuracy. The simpler comparisons of rates that are given here weren't tested themselves, and neither they nor the methods' agreement should be read as a forecast of whether or where a film grows. Each surface is one small, ideal patch, which is taken to stay as it is. A rate is that of the most reactive site that was found, however scarce, so a face with few such sites can seem as reactive as one with many. Steps, grain boundaries, dirt, later reactions, the precursor's decomposition in the gas and the growth of nuclei are left out, so a ratio of first steps' rates isn't a film's selectivity. This method's transition states missed our check against measurements: r²SCAN+rVV10 put 18 of 19, mostly of small molecules on silicon and metals, lower against the gas than experiments do, and was off by 0.38 eV on average (76% of their mean size, or 3.7 decades in a rate at 250 °C), and rev-vdW-DF2 by 0.30 eV (59%). A second check judged r²SCAN+rVV10's mean errors by pass marks that we fixed beforehand. Its measurements are mostly of small molecules, and its desorptions mostly of weakly bound ones, near 200 K. The 55 free-energy barriers to desorption from metals were 22% off, mostly too high, which passes, but is no better than guessing one value for all (rev-vdW-DF2 was 30% off, mostly too low, and misses). Without Au and Ag r²SCAN+rVV10's error is 32%, which would miss. The 31 on bare oxides and graphite were 18% off, which passes (rev-vdW-DF2 was 29% off, and misses). The 20 prefactors of desorption were 1.5 decades off, mostly too high, which only just passes, but is no better than guessing one value for all. The 16 free-energy barriers to a first reaction on metals were 26% off, mostly too low, which misses (rev-vdW-DF2 was 26% off, mostly too low, and misses). The 14 free-energy barriers to a layer's decomposition on metals were 51% off, mostly too high, which misses, and is no better than guessing one value for all (rev-vdW-DF2 was 50% off, and misses). The worst was four times too high, in a perfect layer that left its fragments no free site, and 3 more layers gave no value. The 10 chances that a precursor reacts at a collision were 4.2 decades off, too high in 8, which misses, and is no better than guessing one value for all (rev-vdW-DF2 was 4.0 decades off, too high in 8, and misses). About half of those references are our estimates from the dose that saturates a face, whereas the calculation is for its best site. The 12 chances that H₂ or CH₄ reacts at a collision with a metal were 1.6 decades off, too high in 12, which passes (rev-vdW-DF2 was 1.0 decades off, too high in 10, and passes). The 43 full layers' densities were 27% off, which misses. On metals the outcome was right for 42 of 43 molecules that react on heating, and 18 of 27 that leave whole, which misses. Another 5 of its slowest cases hadn't ended. No rate was checked for a precursor of Mo, Ru or Hf, on a native oxide, or for any precursor on a layer. The SiO₂ slab isn't in its lowest form. The values here count from the slab as it was prepared, unless they say otherwise.", "definitions": "Energies are electronic ones, in eV, with no zero-point term. A binding energy, a top and a reaction energy count from the surface and the molecule apart, and are negative where they lie lower. A reaction's top is its highest saddle, or what stands in for one, and its products may lie higher still. Its barrier is that top above the whole molecule's bound state, as it's given. No barrier was searched between that state and the gas or a path's start, so the desorption barrier is taken as the binding's size. A reaction's values are those of the site where its path was followed, and its product may lie lower at another. A table of the fastest reaction's rates takes each method's own fastest at each temperature. But on a layer each reaction's way in from the gas was followed too, and gives the top where it's the harder step. A layer's loss counts from the intact layer, with any co-reactant apart. It's that of one of the better-held molecules, so a weaker one may go sooner, and the last ones later. A method that has no value for it is given r²SCAN+rVV10's in the fates. Those and the uptakes are a freshly dosed layer's, before any co-reactant. A star marks what is bound to the surface, and ·H a molecule or ligand that has taken up a hydrogen.", "rates": {"about": "Rates are by transition-state theory, from each named method's energies on r²SCAN+rVV10's structures, with a value for each temperature. The spread is the range of the methods' logarithms. rev-vdW-DF2 and optB88-vdW are close kin, so their agreement shows little. Gases are ideal, with their translation, rigid rotation, symmetry number and spin. Calculated vibrations are r²SCAN+rVV10's harmonic ones, of the whole molecule and of the surface's light atoms that it engages. A small imaginary one counts as real, and any under 50 cm⁻¹ is raised to that. Estimated vibrations come from a rule of ours, which turns a gas's rigid motions into soft vibrations and is fitted to calculated ones, so their prefactors are only typical ones. On 919 calculated states, most of them outside that fit, it misses the free energy's thermal part by 12% on average (about 13-fold in a rate at 280 °C), and by far more with bulky ligands, so it's shifted to match a like calculated state where there is one. For a bulky precursor that is bonded or reacting on an insulator's layer, that shift instead comes from fits of ours to how tightly its structure is held, made on about 4,000 calculated states. With each face left out in turn, they miss those states' thermal part by 5% on average (about threefold in a rate at 250 °C). They're less sure in the most crowded states, and at a top that is no saddle. On a conductor's layer the same fits are used, and are less sure, since they were made on insulators. They're corrected there by half of their mean miss on the clean face, for that precursor or else for others. Every site is taken to cover 0.2 nm², to match the calculated one, to ignore its neighbours and to trap each molecule that strikes it while it's empty. Desorption follows from that by detailed balance. “At once” marks a constant over kT/h, about 10¹³ s⁻¹, where this theory fails and no spread is given. A reaction's rate is how fast an unreacted site is converted for good, if that were its only reaction. A product can fall back until its by-product leaves, or until a further step uses it up, which is assumed to take a second. Only the time that a site spends unreacted is counted, so a rate can exceed that step's. A layer's group that leaves as a molecule counts as lost only once it's in the gas. An H atom that splits off an arriving molecule on a metal is assumed not to return. The rate includes the wait for a molecule, so it can't exceed the collisions, and methods that all reach that limit may still differ on the barrier. Tunnelling, other conformers and a weakly bound molecule's free gliding are left out, so the spread isn't the whole error. These are single steps on an ideal face, and not rates of growth.", "celsius": [150, 250, 350], "pressures_Pa": {"precursor": 10, "inhibitor": 100, "co-reactant": 100}}, "surfaces": {"Cu(111)": {"is": "bare Cu(111)", "work_function_eV": {"r²SCAN+rVV10": 4.93}}, "SiO₂": {"is": "amorphous SiO₂ with 4.1 OH per nm²", "note": "This is one patch of 1.5 nm² of one glass, whose sites differ from each other and from other patches'. It has strained small rings, and hollows about 5 Å deep.", "slab's_band_edges_from_the_vacuum_eV": {"r²SCAN+rVV10": {"highest_filled": -8.15, "lowest_empty": -1.93}, "HSE06-D3(BJ)": {"highest_filled": -9.09, "lowest_empty": -1.75}}}}, "precursor_on_the_clean_surfaces": {"Cu(111)": {"cell": "0.88 nm², 64 atoms before the gas, 4×4 k-points and 510 eV", "doubts": ["Some of these results are doubtful; see the notes after them."], "whole_molecule": {"held_by": "no bond or hydrogen bond, going by distances", "shortest_distances_Å": {"its H to the face's Cu": 2.33}, "bader_charge_of_the_bound_molecule_e": 0.0, "binding_energy_eV": {"r²SCAN+rVV10": -1.32, "rev-vdW-DF2": -1.03, "optB88-vdW": -1.34, "spread": "0.31 eV (23%)"}, "vibrations": "calculated", "desorption": {"log10_prefactor_per_second_at_250_C": 18.3, "log10_rate_constant_per_second": {"r²SCAN+rVV10": [2.8, 5.8, 7.8], "rev-vdW-DF2": [6.3, 8.6, 10.1], "optB88-vdW": [2.6, 5.6, 7.6], "spread": [3.7, 3.0, 2.5]}}}, "fastest_reaction_by_r²SCAN+rVV10_at_250_C": {"equation": "Ta(NMe₂)₅ → C₁₀H₂₉N₅Ta* + H*, by C–H scission", "doubts": ["Some of these results are doubtful; see the notes after them."], "sort": "scission of one of its C–H bonds", "lengths_at_its_top_Å": {"C–H, parting": 1.8}, "bader_charge_of_the_gas's_atoms_at_its_end_e": -0.24, "reaction_energy_eV": {"r²SCAN+rVV10": -0.87, "rev-vdW-DF2": -0.47, "optB88-vdW": -0.72, "spread": "0.40 eV (46%)"}, "vibrations": "calculated", "log10_prefactor_per_second_at_250_C": 12.7, "notes_on_the_results": {"doubts": ["By r²SCAN+rVV10 at 250 °C its H could return within a second, so its rate holds only if that H is carried off.", "On its path the molecule comes near its periodic image, so the values include that contact."]}}, "other_reactions": [{"equation": "Ta(NMe₂)₅ → Ta(NMe₂)₄* + NMe₂*", "doubts": ["Some of these results are doubtful; see the notes after them."], "r²SCAN+rVV10": {"reaction_energy_eV": -0.8}, "notes_on_the_results": {"doubts": ["At 250 °C its product mostly falls back.", "On its path the molecule comes near its periodic image, so the values include that contact."]}}], "notes_on_the_results": {"doubts": ["The bound molecule comes within 2.6 Å of its periodic image, so its energy includes that contact."]}}, "SiO₂": {"cell": "1.45 nm², 101 atoms before the gas, 1×1 k-points and 540 eV", "whole_molecule": {"held_by": "2 hydrogen bonds between its N and the face's H", "shortest_distances_Å": {"its N to the face's H": 1.66}, "its_most_stretched_bond": "Ta–N, by 6%", "bader_charge_of_the_bound_molecule_e": 0.17, "binding_energy_eV": {"r²SCAN+rVV10": -1.24, "rev-vdW-DF2": -1.12, "optB88-vdW": -1.49, "HSE06-D3(BJ)": -1.28, "ωB97M-V": -1.2, "spread": "0.37 eV (30%)"}, "vibrations": "calculated", "desorption": {"log10_prefactor_per_second_at_250_C": 19.8, "log10_rate_constant_per_second": {"r²SCAN+rVV10": [5.8, 8.5, 10.3], "rev-vdW-DF2": [7.3, 9.7, 11.3], "optB88-vdW": [2.9, 6.1, 8.3], "HSE06-D3(BJ)": [5.3, 8.1, 10.0], "ωB97M-V": [6.3, 8.9, 10.6], "spread": [4.4, 3.6, 3.0]}}}, "fastest_reaction_by_r²SCAN+rVV10_at_250_C": {"equation": "O–H* + Ta(NMe₂)₅ → O–Ta(NMe₂)₄* + HNMe₂", "doubts": ["Some of these results are doubtful; see the notes after them."], "sort": "exchange of its NMe₂ with the face's O–H", "lengths_at_its_top_Å": {"O–H, parting": 1.13, "H–N, forming": 1.36, "Ta–O, forming": 3.22}, "reaction_energy_with_the_by_product_in_the_gas_eV": {"r²SCAN+rVV10": -1.57, "rev-vdW-DF2": -1.45, "optB88-vdW": -1.75, "HSE06-D3(BJ)": -1.73, "ωB97M-V": -1.64, "spread": "0.30 eV (19%)"}, "vibrations": "calculated", "log10_prefactor_per_second_at_250_C": 12.9, "notes_on_the_results": {"doubts": ["Another proposed path, which might be lower, came to nothing in DFT."]}}}}, "inhibitor_on_the_clean_surfaces": {"Cu(111)": {"cell": "0.88 nm², 64 atoms before the gas, 4×4 k-points and 510 eV", "whole_molecule": {"held_by": "1 bond between its N and the face's Cu", "shortest_distances_Å": {"its N to the face's Cu": 2.21}, "bader_charge_of_the_bound_molecule_e": 0.06, "binding_energy_eV": {"r²SCAN+rVV10": -1.18, "rev-vdW-DF2": -0.86, "optB88-vdW": -0.96, "spread": "0.32 eV (27%)"}, "vibrations": "calculated", "desorption": {"log10_prefactor_per_second_at_250_C": 17.2, "log10_rate_constant_per_second": {"r²SCAN+rVV10": [4.3, 6.8, 8.4], "rev-vdW-DF2": [8.1, 9.8, 11.0], "optB88-vdW": [6.9, 8.9, 10.2], "spread": [3.8, 3.0, 2.6]}}}, "fastest_reaction_by_r²SCAN+rVV10_at_250_C": {"equation": "aniline → NHPh* + H*, by N–H scission", "doubts": ["Some of these results are doubtful; see the notes after them."], "sort": "scission of its N–H bond", "lengths_at_its_top_Å": {"N–H, parting": 1.62}, "bader_charge_of_the_gas's_atoms_at_its_end_e": -0.78, "reaction_energy_eV": {"r²SCAN+rVV10": -0.78, "rev-vdW-DF2": -0.26, "optB88-vdW": -0.29, "spread": "0.52 eV (67%)"}, "vibrations": "calculated", "log10_prefactor_per_second_at_250_C": 12.5, "notes_on_the_results": {"doubts": ["By r²SCAN+rVV10 at 250 °C its H could return within a second, so its rate holds only if that H is carried off.", "Its reaction energy is that of a lower form of the product, to which no way was calculated."]}}, "other_reactions": [{"equation": "aniline → C₆H₆N* + H*, by C–H scission", "r²SCAN+rVV10": {"reaction_energy_eV": -0.48}}]}, "SiO₂": {"cell": "1.45 nm², 101 atoms before the gas, 1×1 k-points and 540 eV", "whole_molecule": {"held_by": "1 hydrogen bond between its N and the face's H", "shortest_distances_Å": {"its N to the face's H": 1.73}, "bader_charge_of_the_bound_molecule_e": 0.11, "binding_energy_eV": {"r²SCAN+rVV10": -1.13, "rev-vdW-DF2": -1.03, "optB88-vdW": -1.3, "HSE06-D3(BJ)": -1.16, "ωB97M-V": -1.17, "spread": "0.27 eV (24%)"}, "vibrations": "calculated", "desorption": {"log10_rate_constant_per_second": {"r²SCAN+rVV10": [5.1, 7.5, 9.0], "rev-vdW-DF2": [6.3, 8.5, 9.9], "optB88-vdW": [3.1, 5.8, 7.7], "HSE06-D3(BJ)": [4.7, 7.2, 8.8], "ωB97M-V": [4.7, 7.1, 8.7], "spread": [3.2, 2.7, 2.2]}}}, "fastest_reaction_by_r²SCAN+rVV10_at_250_C": {"equation": "OH* + aniline → NHPh* + H₂O", "doubts": ["Some of these results are doubtful; see the notes after them."], "sort": "condensation of its N–H with the face's O–H group", "lengths_at_its_top_Å": {"N–H, parting": 1.34, "O–H, parting": 1.34, "Si–N, forming": 1.85, "H–O, forming": 1.18}, "desorption_barrier_of_the_by_product_eV": {"r²SCAN+rVV10": 0.5, "rev-vdW-DF2": 0.38, "optB88-vdW": 0.46, "HSE06-D3(BJ)": 0.39, "ωB97M-V": 0.47, "spread": "0.12 eV (24%)"}, "vibrations": "calculated", "log10_prefactor_per_second_at_250_C": 11.8, "notes_on_the_results": {"doubts": ["An approximate top stands in for its transition state, so its rate is rough.", "Its top is a saddle that a separate search of ours found, and wasn't converged again here."]}}, "other_reactions": [{"equation": "aniline → NHPh* + H*, by N–H scission, opening one of the face's Si–O bonds", "r²SCAN+rVV10": {"reaction_energy_eV": -0.46}, "notes_on_the_results": {"doubts": ["At 250 °C its product mostly falls back."]}}]}}, "inhibitor_layers": {"Cu(111)": {"form": "a layer of C₆H₆N from aniline, held by N–Cu bonds (aniline → C₆H₆N* + ½ H₂)", "height_Å": 6.4, "bonds_to_the_face": {"N–Cu": {"for_each_molecule": 2.0, "mean_Å": 2.04}}, "share_of_the_face_hidden_from_above": 1.0, "widest_opening_from_above_Å": 0.1, "widest_opening_with_one_missing_Å": 1.8, "energy_of_adding_the_first_eV": {"r²SCAN+rVV10": -0.46, "rev-vdW-DF2": -0.1, "optB88-vdW": -0.18, "spread": "0.36 eV (78%)"}, "loss_by_NH₃": {"equation": "C₆H₆N* + NH₃ → aniline + NH₂*", "doubts": ["Some of these results are doubtful; see the notes after them."], "reaction_energy_with_the_by_product_in_the_gas_eV": {"r²SCAN+rVV10": 0.38, "rev-vdW-DF2": 0.26, "optB88-vdW": 0.44, "spread": "0.18 eV (47%)"}, "vibrations": "calculated", "log10_rate_per_molecule_per_second": {"r²SCAN+rVV10": [-4.9, -3.5, -2.5], "rev-vdW-DF2": [-5.3, -3.8, -2.7], "optB88-vdW": [-4.9, -3.4, -2.4], "spread": [0.4, 0.4, 0.3]}, "notes_on_the_results": {"doubts": ["The layer is crowded, in that its weakest molecule gains 0.6 eV less than a lone one in r²SCAN+rVV10. Any one molecule's loss can relieve that, so a fast loss may only thin the layer."]}}, "notes_on_the_results": {"doubts": ["At 200 °C, with the inhibitor at 100 Pa and what it gives off at 0.1 Pa, this layer's free energy is about 1.2 eV a cell above that of the clean face, by r²SCAN+rVV10 and a lone molecule's thermal terms. So it would fill only with more of the inhibitor, or less of that gas."]}}, "SiO₂": {"form": "a layer of C₆H₆N from aniline, held by N–Si bonds, in place of some of the face's OH (aniline + OH* → C₆H₆N* + H₂O)", "molecules_in_the_cell": 5, "molecules_per_nm2": 3.4, "height_Å": 3.9, "bonds_to_the_face": {"N–Si": {"mean_Å": 1.7}}, "hydrogen_bonds": {"the face's O–H to its N": {"for_each_molecule": 0.2, "mean_Å": 1.78}, "its N–H to the face's O": {"for_each_molecule": 0.2, "mean_Å": 2.17}}, "share_of_the_face_hidden_from_above": 0.81, "widest_opening_from_above_Å": 3.2, "widest_opening_with_one_missing_Å": 4.3, "energy_of_adding_the_first_eV": {"r²SCAN+rVV10": 0.11, "rev-vdW-DF2": 0.12, "optB88-vdW": -0.07, "HSE06-D3(BJ)": -0.05, "ωB97M-V": 0.0, "spread": "0.19 eV (173%)"}, "notes_on_the_results": {"doubts": ["By r²SCAN+rVV10 this form wouldn't be taken up in 100 s at 100 Pa and then stay for a second, between 100 and 300 °C, so the layer may not form.", "At 200 °C, with the inhibitor at 100 Pa and what it gives off at 0.1 Pa, this layer's free energy is about 0.4 eV a cell above that of a layer of 1 molecule, by r²SCAN+rVV10 and a lone molecule's thermal terms. So it would fill only with more of the inhibitor, or less of that gas."]}}}, "precursor_on_a_full_layer": {"Cu(111)": {"note": "These take the layer as given, though r²SCAN+rVV10 doesn't show it to stay at 350 °C.", "cell": "1.48 nm², with 212 atoms in the slab and its layer, 2×2 k-points and a cutoff of 510 eV", "not_searched": ["The products of scission of one of its C–H bonds didn't keep their bonds as DFT relaxed them."], "whole_molecule": {"held_by": "no bond or hydrogen bond, going by distances", "shortest_distances_Å": {"its H to an inhibitor's H": 2.21}, "height_of_its_Ta_above_the_undisturbed_layer's_highest_heavy_atom_Å": 4.4, "bader_charge_of_the_bound_molecule_e": 0.0, "binding_energy_eV": {"r²SCAN+rVV10": -0.63, "rev-vdW-DF2": -0.56, "optB88-vdW": -0.86, "spread": "0.30 eV (48%)"}, "vibrations": "estimated", "desorption": {"log10_rate_constant_per_second": {"r²SCAN+rVV10": ["at once", "at once", "at once"], "rev-vdW-DF2": ["at once", "at once", "at once"], "optB88-vdW": [10.7, 12.4, "at once"]}}}, "fastest_reaction_by_r²SCAN+rVV10_at_250_C": {"equation": "Ta(NMe₂)₅ → Ta(NMe₂)₄* + NMe₂*", "doubts": ["Its way in between the inhibitors wasn't followed all the way from the gas, and may have a higher point.", "Some of these results are doubtful; see the notes after them."], "sort": "scission of its Ta–NMe₂ bond", "lengths_at_its_top_Å": {"Ta–N, parting": 4.61}, "vibrations": "estimated", "notes_on_the_results": {"doubts": ["By r²SCAN+rVV10 at 250 °C its product mostly falls back, so its rate rests on the assumed further step, and would be higher if that is quicker.", "Its saddle wasn't followed down to the reactants and the products.", "Its product has a TaC₈H₂₄N₄ with no bond to the face or the layer. Whether that would stay wasn't calculated.", "The search drew one of the face's own Cu atoms 7.3 Å up, and the energies include that. No barrier to that was calculated.", "The search drew one of the face's own Cu atoms 7.3 Å up in the products, and the energies include that. No barrier to that was calculated."]}}}, "SiO₂": "It wasn't calculated, since this layer isn't shown to stay at any of these temperatures, by any of the methods."}, "precursor_on_a_layer_with_one_molecule_missing": {"Cu(111)": {"note": "These take the layer as given, though r²SCAN+rVV10 doesn't show it to stay at 350 °C.", "cell": "1.48 nm², with 199 atoms in the slab and its layer, 2×2 k-points and a cutoff of 510 eV", "not_searched": ["The products of scission of its Ta–NMe₂ bond didn't keep their bonds as DFT relaxed them."], "whole_molecule": {"held_by": "no bond or hydrogen bond, going by distances", "shortest_distances_Å": {"its C to an inhibitor's H": 2.61}, "height_of_its_Ta_above_the_undisturbed_layer's_highest_heavy_atom_Å": 4.2, "bader_charge_of_the_bound_molecule_e": 0.01, "binding_energy_eV": {"r²SCAN+rVV10": -0.67, "rev-vdW-DF2": -0.58, "optB88-vdW": -0.88, "spread": "0.30 eV (45%)"}, "vibrations": "estimated", "desorption": {"log10_rate_constant_per_second": {"r²SCAN+rVV10": ["at once", "at once", "at once"], "rev-vdW-DF2": ["at once", "at once", "at once"], "optB88-vdW": [10.4, 12.2, "at once"]}}}}, "SiO₂": "It wasn't calculated, since this layer isn't shown to stay at any of these temperatures, by any of the methods."}, "comparison": {"about": "These are calculated steps on ideal slabs, and no forecast of whether or where a film grows, even where the methods agree. A rule that we built on such steps called 22 of 50 published cases of selective deposition rightly (44%), where always saying “no selectivity” gets 25. What follows comes from the same states as the rates above. The precursor's uptake is how often an empty site gains it for at least a second. Where the bound molecule stays that long, every collision is assumed to count, less any that a calculated saddle before that state turns back. Otherwise it's the collisions times the chance of its likeliest reaction that leaves its central atom there. It has a range where a product can fall back or carry that atom off, or where the whole molecule, if it ignored its neighbours, would fill most sites but leaves within a second, as the further step that uses that state up takes a second or no time. Where r²SCAN+rVV10 has a by-product leave within that second, its calculated exit is the further step, and gives no range. By our own criterion the inhibitor stays where a lone molecule takes the layer's form within 100 s at 100 Pa, and then can't return to the gas within a second. A form that loses an H to a metal, or an acidic one to a bare metallic nitride's N or a metal's adsorbed O (whose hop to the metal is assumed), stays instead unless it's over 0.2 eV uphill in free energy, with that H adsorbed or gone as H₂ at 0.1 Pa, and always where we lack the H's energy. The layer is then taken to be complete, unless heat removes one of its molecules, or takes one over the top of a scission on a metal (other than a β hydrogen's), within a second, which may only thin it, and the precursor then has no rate. Nor has it where a form that wouldn't last crosses such a top, or loses one of two fragments other than H, sooner than it returns to the gas. Otherwise, where no form stays the surface is taken to be clean, though a few molecules may still break there, and where only another form does, whose layer wasn't calculated, the precursor has no rate. A layer is full by our own cut-off on what a further molecule gains, and a missing molecule's site is as it was before the inhibitor came. Further bonds, cross-links and reactions of a molecule's leftover ligands are left out, and only a few sorts of loss were searched. A form that has given off a by-product is assumed not to return, though on a hydroxylated oxide it might, by taking a neighbouring OH's proton.", "the_inhibitor's_fate": {"Cu(111)": {"note": "These leave out its decomposition, which has no calculated rate.", "r²SCAN+rVV10": ["stays but may not fill its layer", "stays only if its by-product can't return", "doesn't stay"], "rev-vdW-DF2": ["doesn't stay", "doesn't stay", "doesn't stay"], "optB88-vdW": ["doesn't stay", "doesn't stay", "doesn't stay"]}, "SiO₂": {"r²SCAN+rVV10": ["reacts too slowly to stay", "reacts too slowly to stay", "reacts too slowly to stay"], "rev-vdW-DF2": ["reacts too slowly to stay", "reacts too slowly to stay", "reacts too slowly to stay"], "optB88-vdW": ["reacts too slowly to stay", "reacts too slowly to stay", "reacts too slowly to stay"], "HSE06-D3(BJ)": ["reacts too slowly to stay", "reacts too slowly to stay", "reacts too slowly to stay"], "ωB97M-V": ["reacts too slowly to stay", "reacts too slowly to stay", "reacts too slowly to stay"]}}, "log10_of_the_precursor's_uptake_on_Cu(111)_over_that_on_SiO₂": {"without the inhibitor": {"r²SCAN+rVV10": [0.0, 0.0, -0.2], "rev-vdW-DF2": [-0.9, -1.8, -2.3], "optB88-vdW": [0.0, -0.1, -0.5], "spread": [0.9, 1.8, 2.1]}}, "at_250_C": {"the inhibitor": "By r²SCAN+rVV10, on Cu(111) the inhibitor stays only if its by-product can't return, and on SiO₂ it reacts too slowly to stay. On Cu(111) the layer's form lasts only if the H that it loses is carried off. On Cu(111) the full layer's free energy is about 1.7 eV a cell above that of the clean face, with its by-product at 0.1 Pa, so it may not fill. On Cu(111) no rate is given for the layer's loss by heat. On SiO₂ the inhibitor would react in about 10^4.9 s, so a longer dose or a slightly lower barrier would leave some of it. On SiO₂ the inhibitor's own barrier is rough, as its top is no saddle. By rev-vdW-DF2 and optB88-vdW, on Cu(111) it doesn't stay.", "without the inhibitor": "By r²SCAN+rVV10, on Cu(111) the precursor is taken up by reacting (Ta(NMe₂)₅ → C₁₀H₂₉N₅Ta* + H*, by C–H scission), at about 10^4 s⁻¹. On Cu(111) that holds only if the H that it loses doesn't return, which is unlikely unless it reacts further, as the step is uphill in free energy even with that H gone as H₂. On SiO₂ the precursor is taken up by reacting (O–H* + Ta(NMe₂)₅ → O–Ta(NMe₂)₄* + HNMe₂), at about 10^4 s⁻¹. Its calculated uptake is within tenfold on the two by r²SCAN+rVV10 and optB88-vdW, but at least tenfold faster on SiO₂ by rev-vdW-DF2. It's over 1 s⁻¹ on both by all 3 methods."}}, "run_times": {"about": "Measured hours of all the calculations that this pair draws on, most of which other records share. A card is a GPU.", "programs": ["dft", "dft", "PET-MAD-S 1.6.0", "dft-python", "simple-dftd3 1.7"], "r²SCAN+rVV10": {"core_hours": 1782.97}, "rev-vdW-DF2": {"core_hours": 237.11}, "optB88-vdW": {"core_hours": 208.26}, "HSE06-D3(BJ)": {"core_hours": 9.38, "card_hours": 0.09}, "ωB97M-V": {"core_hours": 18.47, "card_hours": 0.17}, "searches, and other runs": {"core_hours": 1091.06, "card_hours": 0.25}}}